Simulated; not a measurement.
{"formula": "Al4SnTe7", "space_group": "Pmn2_1", "property": "band gap under pressure", "method": {"name": "r²SCAN+rVV10, from cells of slightly less and more volume with the shape and atoms relaxed, at 0 K", "program": "dft", "known_error": "In our tests of r²SCAN on nine mostly stiff crystals without moments, the gap's dE/d ln V was on average 1.0 eV from the measured one and its dE/dP 7 meV per GPa, though a soft crystal's error per GPa can be many times that."}, "notes": ["The slopes leave out spin–orbit coupling, which can change them.", "The remaining notes are on the crystal's structure and ground state.", "The gap in r²SCAN+rVV10 is typically 20 to 30% too narrow, by our tests."], "structure": {"cell": {"a": 16.596, "b": 7.197, "c": 6.816}, "sites": [["Al", "4b", 0.1249, 0.161, 0], ["Al", "4b", 0.2472, 0.6788, 0.0067], ["Sn", "2a", 0, 0.4584, 0.5389], ["Te", "2a", 0, 0.3669, 0.1021], ["Te", "4b", 0.1174, 0.1564, 0.6099], ["Te", "4b", 0.1176, 0.8284, 0.1333], ["Te", "4b", 0.2396, 0.674, 0.6154]], "relaxed_in": "r²SCAN+rVV10", "starting_structure": "a calculated one from the Alexandria database"}, "values": {"gap_slope_with_pressure_meV_per_GPa": -103, "gap_slope_with_log_volume_eV": 2.2, "least_direct_gap_slope_with_log_volume_eV": 3.31, "hydrostatic_bulk_modulus_GPa": 21.4}, "ground_state": {"method": "r²SCAN+rVV10", "program": "dft", "energy_above_hull_meV_per_atom": 36, "band_gap_eV": 1.77, "band_gap_with_spin_orbit_eV": 1.68, "magnetic_order": "none"}, "notes_on_the_results": {"notes": ["With 2% less and more volume (steps of 0.02 in ln V), and the shape and atoms relaxed, the pressure changes by +0.45 and −0.40 GPa, which is a bulk modulus of 21.4 GPa. Each 1% of volume changes a by 0.33%, b by 0.36% and c by 0.30%.", "The r²SCAN+rVV10 gap changes by −47 meV when squeezed and by +41 meV when stretched, so dE/d ln V is 2.20 eV and dE/dP is −103.0 meV per GPa.", "The least direct gap changes by −65 meV when squeezed and by +67 meV when stretched, so its dE/d ln V is 3.31 eV and its dE/dP is −154.6 meV per GPa."]}, "run_times": {"this_property": ["r²SCAN+rVV10 relaxation in a fixed cell, 6 runs (24 atoms, 60 k-points): from 51 s to 2.7 min (both of those: 5 steps) on 16 vCPUs, summing to 9.0 min.", "r²SCAN+rVV10 single point with band energies, 3 runs (24 atoms, bands at 26 k-points): from 15 s (12 k-points) to 29 s (18 k-points) on 16 vCPUs, summing to 67 s.", "Together these used 2.7 vCPU-hours."]}}